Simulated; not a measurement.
{"formula": "SmCo9Si2", "space_group": "I4_1/amd", "property": "magnetic moments under pressure", "method": {"name": "r²SCAN, from cells of slightly less and more volume with the shape and atoms relaxed, at 0 K", "program": "our DFT code", "known_error": "In our tests of r²SCAN on three strongly magnetic metals, the net moment's fall with pressure was within 12% of the measured one in two of them, but three times too small in YFe₂, and in 29 crystals whose d ln m/d ln V was 1 or more, another meta-GGA found no magnetic order in half, and typically differed by a factor of two in the rest; none of those tests used our PAW files with 4f in the core."}, "notes": ["The remaining notes are on the crystal's structure and ground state.", "Sm is calculated as trivalent, with its 4f electrons held in the core, so their moment and levels are left out. Its PAW file is pslibrary's, regenerated with an added f projector that was set by agreement with VASP.", "r²SCAN puts the magnetic metals Cr, Fe and Co too low in energy beside many of their compounds, so one that has been made can seem unstable, most of all where that element is among its competing phases.", "r²SCAN can give a metal moments that are too large, or that the real one lacks, and can choose the wrong order."], "caution": "Some of these results are doubtful; see the notes after them.", "structure": {"origin_choice": 2, "cell": {"a": 9.551, "c": 6.501}, "sites": [["Sm", "4a", 0, 0.75, 0.125], ["Co", "4b", 0, 0.25, 0.375], ["Co", "32i", 0.1222, 0.0417, 0.1922], ["Si", "8d", 0, 0, 0.5]], "relaxed_in": "r²SCAN", "starting_structure": "a measured one from the Crystallography Open Database"}, "values": {"log_moment_slope_with_log_volume": 1.11, "hydrostatic_bulk_modulus_GPa": 158}, "ground_state": {"method": "r²SCAN", "program": "our DFT code", "energy_above_hull_meV_per_atom": 96, "magnetic_order_without_4f_moments": "ferromagnetic"}, "notes_on_the_results": {"notes": ["With 2% less and more volume (steps of 0.02 in ln V), and the shape and atoms relaxed, in the same magnetic order, the pressure changes by +3.18 and −3.15 GPa, which is a bulk modulus of 158 GPa. Each 1% of volume changes a by 0.25% and c by 0.50%.", "The integral of the spin density's size, which is 1.34 μB per atom, changes by −2.38% when squeezed and by +2.05% when stretched, so d ln m/d ln V is 1.11. The net moment changes by −0.345 and +0.279 μB per formula unit.", "Its elastic constants didn't settle whether the structure is mechanically stable, and these results are for it with its symmetry kept."]}, "run_times": {"this_property": ["Our DFT code, r²SCAN relaxation in a fixed cell, 7 runs (24 atoms, 320 k-points, spin-polarised): from 83 s to 2.1 min (both of those: 3 steps) on 16 vCPUs (Intel Xeon), summing to 12 min."]}}